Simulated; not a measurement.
{"formula": "SiC", "space_group": "P6_3mc", "property": "a dopant's or impurity's charge states, levels and formation energy", "of": {"defect": "Er on C's site", "site": ["C", "2a", 0, 0, 0.1874]}, "series": ["Guests on C's site in SiC (P6_3mc)", "Er on C's site in different crystals"], "results": {"r²SCAN": {"method": {"name": "r²SCAN supercell at one k-point, searched from several starting structures in PBEsol, corrected for its size, and set against HSE06's band edges, with the energies of the states that are stable or nearly so from a larger supercell of 184 atoms, with the 4f electrons of Er held in the core, as many as Er³⁺ has", "program": "VASP 6.6.1 for the supercells and the alignment of the band edges, and our DFT code for the host's permittivities, gap in HSE06 and competing phases, with our own scripts for the search, the relaxations and the size correction", "known_error": "As it's run here, 23 levels of single acceptors were 0.20 eV from measured ones on average, or 48% of their mean depth, and mostly too deep. It gave no value for 1 more, which may be the harder ones. The tests of the method as it's run here weren't blind: the calculation, and our rules for which values count, were refined after results on those cases had been seen, though nothing was fitted to them. With earlier builds and no larger supercell, a blind test missed our pass mark on 15 acceptors, whose depths were 0.20 eV from measured ones on average (75% of the mean depth), and mostly too large. Any level at which the 4f shell of Er gains or loses an electron is missing, and so is any charge that needs one. Formation energies were checked only for 8 interstitial 3d metals in Si, and were 0.43 eV (16%) from measured ones on average, and mostly too low.", "formation_energies": "They are VASP's, all shifted by under 0.01 eV, which is our DFT code's difference from it on single points at a charge of +2, each with its own elements. That is because VASP's PAW files here are lighter."}, "values": {"host_band_gap_in_HSE06_eV": 3.14, "stable_charges": [5, 4, 3, 2, 1, -1], "further_charges_may_be_stable": true, "transition_levels": [{"charges": "+5/+4", "above_valence_band_eV": 0.04, "below_conduction_band_eV": 3.1}, {"charges": "+4/+3", "above_valence_band_eV": 0.64, "below_conduction_band_eV": 2.49}, {"charges": "+3/+2", "above_valence_band_eV": 1.26, "below_conduction_band_eV": 1.88}, {"charges": "+2/+1", "above_valence_band_eV": 2.09, "below_conduction_band_eV": 1.05}, {"charges": "+1/-1", "above_valence_band_eV": 2.61, "below_conduction_band_eV": 0.53}], "formation_energy_with_fermi_level_at_valence_band_top_eV": {"+5": 4.04, "+4": 4.07, "+3": 4.72, "+2": 5.98, "+1": 8.06, "0": 10.71, "-1": 13.29}, "formation_energy_with_fermi_level_in_mid_gap_eV": 9.12, "growth_for_these_energies": {"chemical_potentials_from_elements_at_0_K_eV": {"Er": 0.0, "C": 0.0}}, "unpaired_electrons_outside_4f_shells": {"+5": 0, "+4": 1, "+3": 0, "+2": 1, "+1": 0, "-1": 0}}, "bader_charges": {"method": "Bader's partition of r²SCAN's density in our DFT code, on VASP's structures and spins, in units of e. They are usually much smaller than formal charges.", "by_the_cell's_charge": {"+5": {"guest": 1.71, "atom_that_it_replaces": -2.89, "nearest_neighbours": [{"element": "Si", "count": 6, "mean_charge": 2.61, "in_the_perfect_crystal": 2.89}, {"element": "C", "count": 4, "mean_charge": -2.86, "in_the_perfect_crystal": -2.89}]}, "+4": {"guest": 1.6, "atom_that_it_replaces": -2.89, "nearest_neighbours": [{"element": "Si", "count": 6, "mean_charge": 2.55, "in_the_perfect_crystal": 2.89}, {"element": "C", "count": 4, "mean_charge": -2.87, "in_the_perfect_crystal": -2.89}]}, "+3": {"guest": 1.25, "atom_that_it_replaces": -2.89, "nearest_neighbours": [{"element": "Si", "count": 4, "mean_charge": 2.31, "in_the_perfect_crystal": 2.89}, {"element": "C", "count": 4, "mean_charge": -2.86, "in_the_perfect_crystal": -2.89}]}, "+2": {"guest": 1.17, "atom_that_it_replaces": -2.89, "nearest_neighbours": [{"element": "Si", "count": 4, "mean_charge": 2.2, "in_the_perfect_crystal": 2.89}, {"element": "C", "count": 4, "mean_charge": -2.86, "in_the_perfect_crystal": -2.89}]}, "+1": {"guest": 1.11, "atom_that_it_replaces": -2.89, "nearest_neighbours": [{"element": "Si", "count": 5, "mean_charge": 2.25, "in_the_perfect_crystal": 2.89}, {"element": "C", "count": 4, "mean_charge": -2.88, "in_the_perfect_crystal": -2.89}]}, "−1": {"guest": 1.31, "atom_that_it_replaces": -2.89, "nearest_neighbours": [{"element": "Si", "count": 5, "mean_charge": 1.97, "in_the_perfect_crystal": 2.89}, {"element": "C", "count": 5, "mean_charge": -2.89, "in_the_perfect_crystal": -2.89}]}}}, "second_code": {"method": "Our DFT code repeated the stable states in r²SCAN as single points on VASP's structures and spins, with its own PAW files and its own energies of the elements. It then searched each for a lower electronic state, with the spin free and the atoms held. The structures, the band edges, any change in a larger supercell and any hydrogen-like estimate are taken from the first calculation, so those aren't checked.", "levels_above_valence_band": {"(+5/+4)": {"VASP_eV": 0.04, "dft_eV": 0.07, "difference_as_percent_of_the_gap": 1.0}, "(+4/+3)": {"VASP_eV": 0.64, "dft_eV": 0.61, "difference_as_percent_of_the_gap": -1.2}, "(+3/+2)": {"VASP_eV": 1.26, "dft_eV": 1.26, "difference_as_percent_of_the_gap": 0.0}, "(+2/+1)": {"VASP_eV": 2.09, "dft_eV": 2.07, "difference_as_percent_of_the_gap": -0.5}, "(+1/−1)": {"VASP_eV": 2.61, "dft_eV": 2.63, "difference_as_percent_of_the_gap": 0.7}}, "formation_energy_from_the_elements_in_mid_gap": {"VASP_eV": 9.11, "dft_eV": 9.12, "difference_as_percent": 0.0}, "search_by_charge": {"+5": "It found no state more than 0.05 eV lower.", "+4": "It found no state more than 0.05 eV lower.", "+3": "It found no state more than 0.05 eV lower.", "+2": "It found no state more than 0.05 eV lower.", "+1": "It found no state more than 0.05 eV lower.", "−1": "It found no state more than 0.05 eV lower."}}, "g0w0": {"method": "Our DFT code ran G₀W₀ from r²SCAN, without spin–orbit coupling, on the host's own cell, with a k-mesh of 6×6×2, and on the defect's closed shells, with the supercell's 96 sites and one k-point. A closed shell's quasiparticle gives the level with the atoms held, and our own code corrects that for the cell's size, taking its charge as a point. VASP's energy of the relaxation that follows is added where an electron leaves, and subtracted where one arrives. A level that takes several electrons at once is the mean of its steps. These levels weren't converged in the cell's size or checked against measurements, and a d or f level can depend strongly on the functional from which G₀W₀ starts.", "host's_gap_eV": 3.47, "levels": {"(+5/+4)": {"r²SCAN's_level_as_percent_of_HSE06's_gap": 1, "G₀W₀'s_level_above_its_valence_band_eV": -0.04, "as_percent_of_its_gap": -1, "steps": [{"from_charge": 5, "to_charge": 4, "G₀W₀'s_level_with_the_atoms_held_eV": 0.19, "r²SCAN's_relaxation_energy_eV": 0.24, "change_in_a_larger_supercell_eV": 0.02}]}, "(+4/+3)": {"r²SCAN's_level_as_percent_of_HSE06's_gap": 21, "G₀W₀'s_level_above_its_valence_band_eV": 0.62, "as_percent_of_its_gap": 18, "steps": [{"from_charge": 3, "to_charge": 4, "G₀W₀'s_level_with_the_atoms_held_eV": 0.06, "r²SCAN's_relaxation_energy_eV": 0.46, "change_in_a_larger_supercell_eV": 0.1}]}, "(+3/+2)": {"r²SCAN's_level_as_percent_of_HSE06's_gap": 40, "G₀W₀'s_level_above_its_valence_band_eV": 1.31, "as_percent_of_its_gap": 38, "steps": [{"from_charge": 3, "to_charge": 2, "G₀W₀'s_level_with_the_atoms_held_eV": 1.72, "r²SCAN's_relaxation_energy_eV": 0.42, "change_in_a_larger_supercell_eV": 0.01}]}, "(+2/+1)": {"r²SCAN's_level_as_percent_of_HSE06's_gap": 67, "G₀W₀'s_level_above_its_valence_band_eV": 2.13, "as_percent_of_its_gap": 61, "steps": [{"from_charge": 1, "to_charge": 2, "G₀W₀'s_level_with_the_atoms_held_eV": 1.68, "r²SCAN's_relaxation_energy_eV": 0.31, "change_in_a_larger_supercell_eV": 0.14}]}}}}, "HSE06": {"method": {"name": "HSE06 supercell at one k-point, with the atoms relaxed from where r²SCAN left them after a search in PBEsol, and corrected for its size, with r²SCAN's changes of energy in a larger supercell of 184 atoms, with the 4f electrons of Er held in the core, as many as Er³⁺ has", "program": "Our DFT code, after the semilocal runs in VASP 6.6.1, with our own scripts for the search, the relaxations and the size correction", "known_error": "As it's run here, 22 levels of single acceptors were 0.12 eV from measured ones on average, or 29% of their mean depth. It gave no value for 2 more, which may be the harder ones. The tests of the method as it's run here weren't blind: the calculation, and our rules for which values count, were refined after results on those cases had been seen, though nothing was fitted to them. Any level at which the 4f shell of Er gains or loses an electron is missing, and so is any charge that needs one."}, "values": {"host_band_gap_eV": 3.14, "stable_charges": [5, 4, 3, 2, 1, -1], "further_charges_may_be_stable": true, "transition_levels": [{"charges": "+5/+4", "above_valence_band_eV": 0.01, "below_conduction_band_eV": 3.13}, {"charges": "+4/+3", "above_valence_band_eV": 0.49, "below_conduction_band_eV": 2.65}, {"charges": "+3/+2", "above_valence_band_eV": 1.19, "below_conduction_band_eV": 1.95}, {"charges": "+2/+1", "above_valence_band_eV": 1.94, "below_conduction_band_eV": 1.2}, {"charges": "+1/-1", "above_valence_band_eV": 2.55, "below_conduction_band_eV": 0.59}]}}, "DD-RSH-CAM": {"method": {"name": "DD-RSH-CAM supercell at one k-point, with the atoms relaxed from where r²SCAN left them after a search in PBEsol, and corrected for its size, with r²SCAN's changes of energy in a larger supercell of 184 atoms, with the 4f electrons of Er held in the core, as many as Er³⁺ has", "program": "Our DFT code, after the semilocal runs in VASP 6.6.1, with our own scripts for the search, the relaxations and the size correction", "known_error": "As it's run here, 20 levels of single acceptors were 0.53 eV from measured ones on average, or 122% of their mean depth, and mostly too deep. We count that as a miss. It gave no value for 4 more, which may be the harder ones. The tests of the method as it's run here weren't blind: the calculation, and our rules for which values count, were refined after results on those cases had been seen, though nothing was fitted to them. Any level at which the 4f shell of Er gains or loses an electron is missing, and so is any charge that needs one."}, "values": {"host_band_gap_eV": 3.34, "stable_charges": [5, 4, 3, 2, 1, -1], "further_charges_may_be_stable": true, "transition_levels": [{"charges": "+5/+4", "above_valence_band_eV": 0.15, "below_conduction_band_eV": 3.19}, {"charges": "+4/+3", "above_valence_band_eV": 0.65, "below_conduction_band_eV": 2.68}, {"charges": "+3/+2", "above_valence_band_eV": 1.34, "below_conduction_band_eV": 2.0}, {"charges": "+2/+1", "above_valence_band_eV": 2.06, "below_conduction_band_eV": 1.28}, {"charges": "+1/-1", "above_valence_band_eV": 2.67, "below_conduction_band_eV": 0.67}]}}}, "formation_energy_from_the_elements_in_mid_gap": {"about": "The guest comes from its element at 0 K, and any atom that it replaces returns to its own, so no compound limits their chemical potentials. The Fermi level is in the middle of HSE06's gap, and each method has its own lowest charge there. The elements have r²SCAN's structures and magnetic orders in each method, but for weak moments and moves worth under 0.05 eV, and any change that r²SCAN found in a larger supercell is added in each. Unless it's noted otherwise, the r²SCAN and rev-vdW-DF2 values are VASP's, shifted by our DFT code's difference from it on single points in r²SCAN. The HSE06 value comes from the same code and supercells as its levels, with no dispersion forces. The rev-vdW-DF2 value comes from single points in VASP on r²SCAN's structures and spins, at each charge within 0.5 eV of the lowest in r²SCAN. HSE06's and rev-vdW-DF2's formation energies haven't been checked against measurements. The 4f electrons of Er are held in the core, in the metal too, which may move all these values alike by some tenths of an eV.", "r²SCAN": {"program": "VASP, shifted towards our DFT code", "charge": 2, "energy_eV": 9.12}, "HSE06": {"program": "our DFT code", "charge": 2, "energy_eV": 9.31, "by_charge_with_fermi_level_at_valence_band_top_eV": {"+5": 4.47, "+4": 4.48, "+3": 4.97, "+2": 6.17, "+1": 8.1, "−1": 13.21}}, "rev-vdW-DF2": {"program": "VASP, shifted towards our DFT code", "charge": 2, "energy_eV": 9.05}, "agreement": {"on_the_sign": "they agree", "spread_eV": 0.26, "spread_as_percent_of_the_mean_size": 3}}, "explaining_quantities": {"about": "These are for the first supercell, and the charges that came out stable, except those whose energy is only an estimate. Each functional relaxes from the last one's structure, and stops once it's predicted to gain under 8 meV more (16 in r²SCAN, after its first step), so distances may be a few hundredths of an Å off its own minimum, or still the last one's. One k-point can split bonds that should be equal, by as much as 6% for a soft centre in a narrow gap, and so a splitting of that size doesn't show a real distortion. A guest's move off its site may be false too. Orbitals are Kohn–Sham ones at the supercell's one k-point, which misses the band edges, and count from that functional's own valence-band top with no correction for the cell's charge, so they aren't transition levels. The nearest atoms needn't all be bonded.", "host_band_edges_on_r²SCAN's_structure_with_the_mean_potentials_aligned": {"r²SCAN": {"valence_band_top_eV": 0.0, "conduction_band_bottom_eV": 2.61}, "HSE06": {"valence_band_top_eV": -0.48, "conduction_band_bottom_eV": 2.66}}, "host_static_permittivity_in_r²SCAN_principal_values": [9.8, 9.8, 10.4], "r²SCAN": {"moments_and_shares": "within VASP's atomic spheres", "nearest_atoms_of_the_replaced_atom_Å": {"Si": [1.89, 1.89, 1.89, 1.89]}, "by_charge": {"+5": {"nearest_atoms_Å": {"C": [2.46, 2.47, 2.49, 2.49], "Si": [2.56, 2.57, 2.79, 2.79, 2.82, 2.82]}, "guest_off_its_site_Å": 1.03, "largest_move_of_a_host_atom_Å": 1.12, "the_cell's_moment_μB": 0, "highest_filled_orbital": {"percent_on_the_guest": 15}, "lowest_empty_orbital": {"eV": 1.04, "percent_on_the_guest": 24}}, "+4": {"nearest_atoms_Å": {"C": [2.46, 2.46, 2.52, 2.52], "Si": [2.49, 2.52, 2.79, 2.79, 2.82, 2.82]}, "guest_off_its_site_Å": 1.03, "largest_move_of_a_host_atom_Å": 1.14, "the_cell's_moment_μB": 1, "moment_on_the_guest_μB": 0.21, "highest_filled_orbital": {"eV": 0.67, "percent_on_the_guest": 27}, "lowest_empty_orbital": {"eV": 1.59, "percent_on_the_guest": 44}}, "+3": {"nearest_atoms_Å": {"Si": [2.33, 2.39, 2.74, 2.74, 2.86, 2.86], "C": [2.4, 2.4, 2.72, 2.72]}, "guest_off_its_site_Å": 1.02, "largest_move_of_a_host_atom_Å": 1.19, "the_cell's_moment_μB": 0, "highest_filled_orbital": {"eV": 0.86, "percent_on_the_guest": 51}, "lowest_empty_orbital": {"eV": 1.83, "percent_on_the_guest": 40}}, "+2": {"nearest_atoms_Å": {"Si": [2.34, 2.37, 2.66, 2.67, 2.87, 2.88], "C": [2.43, 2.44, 2.71, 2.73]}, "guest_off_its_site_Å": 0.98, "largest_move_of_a_host_atom_Å": 1.16, "the_cell's_moment_μB": 1, "moment_on_the_guest_μB": 0.33, "highest_filled_orbital": {"eV": 1.38, "percent_on_the_guest": 41}, "lowest_empty_orbital": {"eV": 2.34, "percent_on_the_guest": 43}}, "+1": {"nearest_atoms_Å": {"Si": [2.35, 2.38, 2.58, 2.64, 2.8, 2.93], "C": [2.41, 2.54, 2.61, 2.76]}, "guest_off_its_site_Å": 0.96, "largest_move_of_a_host_atom_Å": 1.14, "the_cell's_moment_μB": 0, "highest_filled_orbital": {"eV": 1.8, "percent_on_the_guest": 45}, "lowest_empty_orbital": {"eV": 2.69, "percent_on_the_guest": 5}}, "-1": {"nearest_atoms_Å": {"C": [2.41, 2.41, 2.78, 2.8, 2.85], "Si": [2.5, 2.51, 2.53, 2.71, 2.76]}, "guest_off_its_site_Å": 0.95, "largest_move_of_a_host_atom_Å": 1.0, "the_cell's_moment_μB": 0, "highest_filled_orbital": {"eV": 1.91, "percent_on_the_guest": 15}, "lowest_empty_orbital": {"eV": 2.85, "percent_on_the_guest": 5}}}}, "HSE06": {"moments_and_shares": "Hirshfeld's and Voronoi's, in our DFT code", "nearest_atoms_of_the_replaced_atom_Å": {"Si": [1.89, 1.89, 1.89, 1.89]}, "by_charge": {"+5": {"nearest_atoms_Å": {"C": [2.47, 2.47, 2.5, 2.5], "Si": [2.56, 2.58, 2.79, 2.79, 2.83, 2.83]}, "guest_off_its_site_Å": 1.03, "largest_move_of_a_host_atom_Å": 1.12, "the_cell's_moment_μB": 0, "highest_filled_orbital": {"eV": -0.3, "percent_on_the_guest": 7}, "lowest_empty_orbital": {"eV": 1.65, "percent_on_the_guest": 10}}, "+4": {"nearest_atoms_Å": {"C": [2.46, 2.46, 2.53, 2.53], "Si": [2.51, 2.51, 2.79, 2.79, 2.83, 2.83]}, "guest_off_its_site_Å": 1.02, "largest_move_of_a_host_atom_Å": 1.14, "the_cell's_moment_μB": 1, "moment_on_the_guest_μB": 0.15, "highest_filled_orbital": {"eV": 0.94, "percent_on_the_guest": 12}, "lowest_empty_orbital": {"eV": 2.14, "percent_on_the_guest": 16}}, "+3": {"nearest_atoms_Å": {"Si": [2.35, 2.37, 2.74, 2.74, 2.85, 2.86], "C": [2.41, 2.41, 2.69, 2.69]}, "guest_off_its_site_Å": 1.02, "largest_move_of_a_host_atom_Å": 1.19, "the_cell's_moment_μB": 0, "highest_filled_orbital": {"eV": 0.97, "percent_on_the_guest": 22}, "lowest_empty_orbital": {"eV": 2.5, "percent_on_the_guest": 17}}, "+2": {"nearest_atoms_Å": {"Si": [2.36, 2.36, 2.66, 2.67, 2.86, 2.87], "C": [2.44, 2.45, 2.68, 2.7]}, "guest_off_its_site_Å": 0.98, "largest_move_of_a_host_atom_Å": 1.17, "the_cell's_moment_μB": 1, "moment_on_the_guest_μB": 0.24, "highest_filled_orbital": {"eV": 1.51, "percent_on_the_guest": 18}, "lowest_empty_orbital": {"eV": 2.87, "percent_on_the_guest": 17}}, "+1": {"nearest_atoms_Å": {"Si": [2.34, 2.36, 2.58, 2.64, 2.81], "C": [2.42, 2.54, 2.62, 2.77]}, "guest_off_its_site_Å": 0.96, "largest_move_of_a_host_atom_Å": 1.13, "the_cell's_moment_μB": 0, "highest_filled_orbital": {"eV": 1.89, "percent_on_the_guest": 18}, "lowest_empty_orbital": {"eV": 3.23, "percent_on_the_guest": 1}}, "-1": {"nearest_atoms_Å": {"C": [2.41, 2.41, 2.78, 2.8, 2.84], "Si": [2.52, 2.53, 2.53, 2.7, 2.77]}, "guest_off_its_site_Å": 0.94, "largest_move_of_a_host_atom_Å": 1.02, "the_cell's_moment_μB": 0, "highest_filled_orbital": {"eV": 2.11, "percent_on_the_guest": 3}, "lowest_empty_orbital": {"eV": 3.39, "percent_on_the_guest": 1}}}}, "DD-RSH-CAM": {"moments_and_shares": "Hirshfeld's and Voronoi's, in our DFT code", "nearest_atoms_of_the_replaced_atom_Å": {"Si": [1.89, 1.89, 1.89, 1.89]}, "by_charge": {"+5": {"nearest_atoms_Å": {"C": [2.47, 2.47, 2.5, 2.51], "Si": [2.56, 2.58, 2.79, 2.79, 2.83, 2.84]}, "guest_off_its_site_Å": 1.02, "largest_move_of_a_host_atom_Å": 1.13, "the_cell's_moment_μB": 0, "highest_filled_orbital": {"percent_on_the_guest": 8}, "lowest_empty_orbital": {"eV": 1.9, "percent_on_the_guest": 10}}, "+4": {"nearest_atoms_Å": {"C": [2.46, 2.46, 2.53, 2.53], "Si": [2.52, 2.52, 2.79, 2.79, 2.83, 2.83]}, "guest_off_its_site_Å": 1.02, "largest_move_of_a_host_atom_Å": 1.14, "the_cell's_moment_μB": 1, "moment_on_the_guest_μB": 0.15, "highest_filled_orbital": {"eV": 0.95, "percent_on_the_guest": 11}, "lowest_empty_orbital": {"eV": 2.39, "percent_on_the_guest": 15}}, "+3": {"nearest_atoms_Å": {"Si": [2.35, 2.38, 2.75, 2.75, 2.86, 2.86], "C": [2.42, 2.42, 2.7, 2.7]}, "guest_off_its_site_Å": 1.02, "largest_move_of_a_host_atom_Å": 1.2, "the_cell's_moment_μB": 0, "highest_filled_orbital": {"eV": 0.99, "percent_on_the_guest": 21}, "lowest_empty_orbital": {"eV": 2.76, "percent_on_the_guest": 17}}, "+2": {"nearest_atoms_Å": {"Si": [2.36, 2.37, 2.66, 2.67, 2.86, 2.87], "C": [2.44, 2.45, 2.69, 2.71]}, "guest_off_its_site_Å": 0.98, "largest_move_of_a_host_atom_Å": 1.17, "the_cell's_moment_μB": 1, "moment_on_the_guest_μB": 0.24, "highest_filled_orbital": {"eV": 1.54, "percent_on_the_guest": 18}, "lowest_empty_orbital": {"eV": 3.13, "percent_on_the_guest": 17}}, "+1": {"nearest_atoms_Å": {"Si": [2.34, 2.37, 2.57, 2.64, 2.82], "C": [2.43, 2.55, 2.62, 2.77]}, "guest_off_its_site_Å": 0.95, "largest_move_of_a_host_atom_Å": 1.14, "the_cell's_moment_μB": 0, "highest_filled_orbital": {"eV": 1.88, "percent_on_the_guest": 18}, "lowest_empty_orbital": {"eV": 3.44, "percent_on_the_guest": 1}}, "-1": {"nearest_atoms_Å": {"C": [2.41, 2.42, 2.78, 2.8, 2.84], "Si": [2.53, 2.53, 2.53, 2.71, 2.77]}, "guest_off_its_site_Å": 0.94, "largest_move_of_a_host_atom_Å": 1.02, "the_cell's_moment_μB": 0, "highest_filled_orbital": {"eV": 2.11, "percent_on_the_guest": 4}, "lowest_empty_orbital": {"eV": 3.6, "percent_on_the_guest": 1}}}}}, "structure": {"host": {"relaxed_in": "r²SCAN", "relaxed_by": "our DFT code", "cell": {"a": 3.078, "c": 10.077}, "sites": [["Si", "2a", 0, 0, 0], ["Si", "2b", "1/3", "2/3", 0.2501], ["C", "2a", 0, 0, 0.1874], ["C", "2b", "1/3", "2/3", 0.4381]], "starting_structure": "a calculated one from the Alexandria database"}, "defect_in_r²SCAN": {"supercell_vectors_Å": [[0.0, 0.0, 10.077], [9.233, 5.331, 0.0], [0.0, 10.662, 0.0]], "the_16_nearest_atoms_from_the_guest_by_charge_Å": {"+5": [["C", -0.84, 1.28, -1.93], ["C", 0.69, -1.37, -1.93], ["C", -2.38, 0.38, 0.61], ["C", -0.86, -2.26, 0.61], ["Si", 0.78, 0.45, -2.4], ["Si", -1.66, -0.96, 1.72], ["Si", 0.85, 2.27, 1.37], ["Si", 2.4, -0.41, 1.37], ["Si", -2.45, 0.38, -1.34], ["Si", -0.89, -2.32, -1.34], ["C", -0.77, 2.97, 0.61], ["C", 2.19, -2.15, 0.61], ["C", 2.3, 1.32, -1.94], ["C", -2.38, -1.38, -1.92], ["C", -0.84, -0.49, 3.24], ["Si", -0.8, 3.08, -1.29]], "+4": [["C", 0.67, -1.39, -1.92], ["C", -0.87, 1.27, -1.92], ["Si", -1.58, -0.91, 1.7], ["C", -0.87, -2.28, 0.63], ["C", -2.4, 0.39, 0.63], ["Si", 0.75, 0.43, -2.37], ["Si", 0.82, 2.26, 1.41], ["Si", 2.37, -0.42, 1.42], ["Si", -0.91, -2.33, -1.3], ["Si", -2.47, 0.37, -1.3], ["C", 2.17, -2.17, 0.65], ["C", -0.8, 2.97, 0.65], ["C", 2.27, 1.31, -1.9], ["C", -2.41, -1.39, -1.88], ["Si", 2.24, -2.25, -1.25], ["Si", -0.83, 3.07, -1.25]], "+3": [["Si", 0.55, 0.32, -2.24], ["Si", -1.32, -0.77, 1.83], ["C", 0.49, -1.53, -1.79], ["C", -1.08, 1.19, -1.79], ["C", -2.57, 0.27, 0.84], ["C", -1.05, -2.37, 0.84], ["Si", 0.64, 2.13, 1.6], ["Si", 2.16, -0.51, 1.6], ["Si", -1.09, -2.41, -1.09], ["Si", -2.64, 0.27, -1.09], ["C", 2.07, 1.2, -1.72], ["C", 1.98, -2.27, 0.83], ["C", -0.98, 2.86, 0.83], ["Si", 2.05, -2.36, -1.08], ["Si", -1.02, 2.96, -1.08], ["C", -2.6, -1.5, -1.69]], "+2": [["Si", 0.55, 0.3, -2.25], ["Si", -1.32, -0.79, 1.8], ["C", -1.08, 1.18, -1.83], ["C", 0.5, -1.55, -1.82], ["Si", 0.58, 2.1, 1.52], ["Si", 2.12, -0.59, 1.51], ["C", -2.58, 0.25, 0.8], ["C", -1.05, -2.39, 0.8], ["Si", -2.63, 0.25, -1.12], ["Si", -1.08, -2.43, -1.12], ["C", 2.08, 1.18, -1.77], ["C", -1.03, 2.91, 0.79], ["C", 2.03, -2.38, 0.8], ["Si", -1.03, 2.95, -1.1], ["Si", 2.06, -2.4, -1.1], ["C", -2.59, -1.52, -1.72]], "+1": [["Si", 1.42, -0.64, 1.76], ["Si", -0.5, 0.45, -2.28], ["C", -0.44, -1.42, -1.9], ["C", 1.12, 1.33, -1.85], ["Si", -2.08, -0.44, 1.45], ["C", 1.11, -2.24, 0.75], ["Si", -0.44, 2.22, 1.37], ["C", 2.62, 0.42, 0.75], ["Si", 1.13, -2.28, -1.18], ["Si", 2.66, 0.4, -1.16], ["C", -2.03, 1.34, -1.83], ["C", -1.98, -2.24, 0.74], ["Si", -2.0, -2.25, -1.16], ["C", 1.13, 3.14, 0.75], ["Si", -0.45, -3.13, 1.38], ["C", 2.65, -1.37, -1.78]], "-1": [["C", 1.53, -1.84, -0.24], ["C", -1.55, -1.83, -0.24], ["Si", 2.36, -0.41, 0.72], ["Si", -2.37, -0.4, 0.71], ["Si", -0.01, 1.08, -2.29], ["Si", -0.02, 2.68, 0.44], ["Si", -0.01, -2.72, 0.43], ["C", 1.53, 0.02, 2.32], ["C", -1.56, 0.02, 2.32], ["C", -0.01, -0.83, -2.73], ["Si", -0.01, 0.98, 2.88], ["Si", 1.54, -1.75, -2.12], ["Si", -1.56, -1.75, -2.12], ["C", 3.1, 0.96, -0.28], ["C", -3.14, 0.95, -0.29], ["C", -0.01, -2.64, 2.32]]}}}, "notes": {"on all the methods": ["Charges from +5 to −1 were calculated, in a supercell of 96 atoms whose images lie 10.1 Å apart. There, at one mean-value k-point, away from Γ, VASP relaxed 167 defect structures with PBEsol, and then, with r²SCAN, the best at each charge that the defect held. A relaxation stops, often at its first step in the second functional, once it is predicted to gain under 4 meV more in the first or 8 meV in the second (16 after its first step), and that gain is counted. One that runs out of steps may have up to 50 meV left. The size correction (after Kumagai and Oba) uses a static permittivity of 9.8 to 10.4 by axis. Of the structures in PBEsol, 84 began from random distortions on the reported site, at charges of +5, +4, +3, +2, +1, 0 and −1. Where PBEsol left other forms near the best there, the lowest few were relaxed in r²SCAN too. That stage, with its finds carried to nearby charges, lowered the first supercell's own state by 0.10 eV at +1. Each of two sites of C had its own search through the charges. The numbers here are for the site C1, on which the defect costs least in r²SCAN, to within 0.05 eV, at a charge of +1.", "The levels on the other site are only for information, and are from r²SCAN's energies in the first supercell, counted from HSE06's valence-band top. On C2 it costs 0.67 eV more in mid-gap, and has (+3/+2) at 1.04 eV; (+2/+1) at 1.53 eV; (+1/−1) at 2.44 eV.", "No charge more positive than +5 was calculated, though it may reach one, so a level may be missing, and the formation energy too high.", "Only the nearest neighbours are listed, so longer bonds may be left out.", "An element's sites are numbered in the order in which the structure lists them.", "Every value leaves out spin–orbit coupling, which in r²SCAN hardly changes the host's gap.", "The host was relaxed with its symmetry kept. On a coarser k-mesh that both codes took, VASP's gap with the supercell's PAW files differs from our DFT code's in HSE06 by +0.004 eV (+0.1%), and in DD-RSH-CAM by +0.027 eV (+0.8%).", "DD-RSH-CAM's share of exact exchange comes from the electronic permittivity in r²SCAN, and wasn't made self-consistent. Fitted to the screening in the random-phase approximation on r²SCAN's bands, its inverse range is 1.45 Å⁻¹.", "The search can still miss a lower structure. In 91 settled defects of a random sample, twelve further random starting structures at each charge that they held lowered the least energy at some Fermi level by over 0.1 eV in 11, in r²SCAN's first supercell. The median of those falls was 0.4 eV (17% of the gap), and the largest 1.9 eV. Counting unstable charges too, 27 of 424 states fell by over 0.1 eV. This record's values include no such further random structures.", "At a charge of +1, the stage with random starts replaced the search's earlier state, for a gain of under 0.5 eV. That earlier state didn't go on to any larger supercell or hybrid, where it could be the lower. ", "To scale any error here, 0.1 eV is 3.2% of this crystal's gap in HSE06. The tests and other runs of ours that the methods' notes cite mostly used earlier builds of the programs."], "on r²SCAN": ["Aligned by the mean electrostatic potential, HSE06's valence-band top lies 0.48 eV below r²SCAN's, and its conduction-band bottom 0.05 eV above r²SCAN's, whose gap is 2.61 eV with the supercell's settings. Unless it is said below, a deep level stays put while those edges move, so its depth changes by that edge's shift.", "With r²SCAN, VASP also relaxed the states that are stable or nearly so in a larger supercell, of 184 atoms whose images lie 13.0 Å apart, and corrected them likewise. That changed their energies by −0.19 eV at +5, −0.18 eV at +4, −0.07 eV at +3, −0.06 eV at +2, +0.08 eV at +1, +0.01 eV at 0 and −0.16 eV at −1. The results include those changes, while the structures and the relaxation that follows a capture are the first cell's. Any other charge takes the change of the nearest one that was repeated. Counting from the valence-band top, the first cell alone gave (+5/+4) at 0.02 eV; (+4/+3) at 0.54 eV; (+3/+2) at 1.24 eV; (+2/+1) at 1.95 eV; (+1/0) at 2.72 eV; (0/−1) at 2.74 eV. A still larger cell might move (+4/+3), (+2/+1) and (+1/−1) by up to as much again, either way.", "The level (+1/−1) takes more than one electron at once, but there the charge 0 lies 0.04 eV higher, so near that a negative U isn't shown.", "At a charge of −1, it has 5 C at 2.41 to 2.85 Å and 5 Si at 2.50 to 2.76 Å, where C had 4 Si at 1.89 Å, and lies 0.9 Å off the site, and 2 Si atoms have moved 1.0 Å away from the defect's site. At a charge of +1, it has 5 Si at 2.35 to 2.80 Å and 4 C at 2.41 to 2.76 Å, where C had 4 Si at 1.89 Å, and lies 1.0 Å off the site, and one Si atom has moved 1.1 Å away from the defect's site. At a charge of +2, with one unpaired electron and 44% of the atoms' spin on one Er, it has 4 Si at 2.34 to 2.67 Å and 4 C at 2.43 to 2.73 Å, where C had 4 Si at 1.89 Å, and lies 1.0 Å off the site, and one Si atom has moved 1.2 Å away from the defect's site. At a charge of +3, it has 4 Si at 2.33 to 2.74 Å and 4 C at 2.40 to 2.72 Å, where C had 4 Si at 1.89 Å, and lies 1.0 Å off the site, and one Si atom has moved 1.2 Å away from the defect's site. At a charge of +4, with one unpaired electron and 71% of the atoms' spin on one Si and one Er, it has 4 C at 2.46 to 2.52 Å and 6 Si at 2.49 to 2.82 Å, where C had 4 Si at 1.89 Å, and lies 1.0 Å off the site, and 2 Si atoms have moved 0.9 to 1.1 Å away from the defect's site.", "Of that relaxation, 0.08 eV is the correction for the cell's size, mostly for the ions' polarisation beyond it. The motion and its forces are only those within the cell. By the forces that set off that motion, the phonons' mean energy is 66 meV, and so the Huang–Rhys factor is 4.7. That makes the band 0.34 eV wide at half its height in the cold, and 0.37 eV at 300 K. The two states' parabolas cross 4.1 eV up, which is the classical barrier to capture without light. Any error in HSE06's gap passes into these energies. That isn't among the levels above, since the state at a charge of 0 misses being stable by 0.04 eV where it comes nearest. In that state, with one unpaired electron and 42% of the atoms' spin on two Si, it has 5 C at 2.43 to 2.85 Å and 5 Si at 2.48 to 2.78 Å, where C had 4 Si at 1.89 Å, and lies 0.9 Å off the site, and 2 Si atoms have moved 1.0 Å away from the defect's site. Stiff modes rule the phonons' mean energy, so the Huang–Rhys factor is a lower bound. This isn't the light of a transition within Er's own d or f shells, which wasn't calculated. In our tests of an earlier version of this method in GaN, emission peaks were 0.15 to 0.9 eV too low, or 4 to 26% of its gap.", "The 4f electrons of Er are held in the core, so any band edge, level or trapping that they would bring is left out. That near the valence-band top, and at so high a charge, (+5/+4) may not lie in the gap at all, given the error of the correction for the cell's size. At a charge of +5 the correction for the cell's size is 4.6 eV. It takes the charge as a point, and hasn't been tested here at so high a charge, so what rests on that state is less sure than usual.", "The supercell's shape and volume were held, and the strain around this Er reaches its images, so the formation energies may be too high or too low.", "The size correction reaches 4.6 eV in the first supercell, so the energy at a charge of +5, +4 and +3 is less sure. The level (+5/+4) lies inside r²SCAN's own valence band, and would leave the gap if it moved with that edge to HSE06's. Its structure at a charge of +5 isn't described here, and may differ by bonds that are broken or made. HSE06 often makes so wide a gap too narrow, by a few tenths of an eV or, in the widest, by over 2 eV, so levels may lie further from one edge or both than is given, and one just inside the true gap may be missed. The edges' error also passes into the formation energies of charged states, and of those with a shallow or localised carrier.", "The formation energies count from the elements at 0 K, and not from a real growth, since a compound that limits that is held out so that predictions can be checked on it. So they don't tell how readily the defect forms, and may be below zero."], "on HSE06": ["Our DFT code then relaxed the perfect cell and eight of the defect's structures in HSE06, on the same lattice. The perfect cell's atoms hardly moved. The valence-band top and the gap of 3.14 eV are HSE06's by our DFT code for the crystal's own cell, whose atoms were relaxed likewise, but on a k-mesh and with its symmetry kept. That hardly changed the gap.", "At each structure's end our DFT code searched for a lower electronic state, with the net spin free. The atoms were held in that search, so it can miss a state that is lower only once they have moved. For the states that count it found none more than 0.03 eV lower.", "With r²SCAN, VASP also relaxed the states that are stable or nearly so in a larger supercell, of 184 atoms whose images lie 13.0 Å apart, and corrected them likewise. That changed their energies by −0.19 eV at +5, −0.18 eV at +4, −0.07 eV at +3, −0.06 eV at +2, +0.08 eV at +1, +0.01 eV at 0 and −0.16 eV at −1. HSE06 wasn't run in that cell, and its energies at those charges are given the same changes. A still larger cell might move a level by up to as much again, either way. Any other charge takes the change of the nearest one that was repeated.", "As the Fermi level rises through the gap, the defect's charge goes from +5 to +4, then +3, then +2, then +1, then −1. (+5/+4) lies 0.01 eV above the valence-band top and 3.13 eV below the conduction-band bottom. (+4/+3) lies 0.49 eV above the valence-band top and 2.65 eV below the conduction-band bottom. (+3/+2) lies 1.19 eV above the valence-band top and 1.95 eV below the conduction-band bottom. (+2/+1) lies 1.94 eV above the valence-band top and 1.20 eV below the conduction-band bottom. (+1/−1) lies 2.55 eV above the valence-band top and 0.59 eV below the conduction-band bottom. It takes more than one electron at once (negative U), and there the charge 0 lies 0.11 eV higher.", "Counting from the valence-band top, the study from r²SCAN's energies, in the same gap, has (+5/+4) at 0.03 eV; (+4/+3) at 0.64 eV; (+3/+2) at 1.26 eV; (+2/+1) at 2.09 eV; (+1/−1) at 2.61 eV.", "At a charge of −1, it has 5 C at 2.41 to 2.84 Å and 5 Si at 2.52 to 2.77 Å, where C had 4 Si at 1.89 Å, and lies 0.9 Å off the site, and 2 Si atoms have moved 1.0 Å away from the defect's site. At a charge of +1, it has 5 Si at 2.34 to 2.81 Å and 4 C at 2.42 to 2.77 Å, where C had 4 Si at 1.89 Å, and lies 1.0 Å off the site, and one Si atom has moved 1.1 Å away from the defect's site. At a charge of +2, with one unpaired electron and 60% of the atoms' spin on one Er and two Si, it has 6 Si at 2.36 to 2.87 Å and 4 C at 2.44 to 2.70 Å, where C had 4 Si at 1.89 Å, and lies 1.0 Å off the site, and one Si atom has moved 1.2 Å away from the defect's site. At a charge of +3, it has 6 Si at 2.35 to 2.86 Å and 4 C at 2.41 to 2.69 Å, where C had 4 Si at 1.89 Å, and lies 1.0 Å off the site, and one Si atom has moved 1.2 Å away from the defect's site. At a charge of +4, with one unpaired electron and 45% of the atoms' spin on one Si and one Er, it has 4 C at 2.46 to 2.53 Å and 6 Si at 2.51 to 2.83 Å, where C had 4 Si at 1.89 Å, and lies 1.0 Å off the site, and 2 Si atoms have moved 0.9 to 1.1 Å away from the defect's site.", "The defect's own relaxation in HSE06 gained 0.01 eV at +5, 0.02 eV at +4, 0.01 eV at +3, 0.01 eV at +2, 0.02 eV at +1, 0.02 eV at 0 and 0.02 eV at −1.", "The following capture's numbers are only for information, and aren't settled, since one of its two states isn't counted as stable. At a charge of −1 the defect can capture a hole from the valence-band top, which frees 2.45 eV. The atoms then move, by 0.8 amu^½ Å in mass-weighted distance, and give 0.29 eV to phonons, so the emission peaks at 2.16 eV. Of that relaxation, 0.08 eV is the correction for the cell's size, mostly for the ions' polarisation beyond it. The motion and its forces are only those within the cell. By the forces that set off that motion, the phonons' mean energy is 69 meV, and so the Huang–Rhys factor is 4.2. That makes the band 0.33 eV wide at half its height in the cold, and 0.36 eV at 300 K. The two states' parabolas cross 4.0 eV up, which is the classical barrier to capture without light. Any error in HSE06's gap passes into these energies. This capture is at the level (0/−1), 2.45 eV above the valence-band top and 0.69 eV below the conduction-band bottom. That isn't among the levels above, since the state at a charge of 0 misses being stable by 0.11 eV where it comes nearest. In that state, with one unpaired electron and 32% of the atoms' spin on two Si, it has 5 C at 2.43 to 2.85 Å and 5 Si at 2.49 to 2.77 Å, where C had 4 Si at 1.89 Å, and lies 0.9 Å off the site, and 2 Si atoms have moved 1.0 Å away from the defect's site.", "The 4f electrons of Er are held in the core, so any band edge, level or trapping that they would bring is left out. That near the valence-band top, and at so high a charge, (+5/+4) may not lie in the gap at all, given the error of the correction for the cell's size. At a charge of +5 the correction for the cell's size is 4.5 eV. It takes the charge as a point, and hasn't been tested here at so high a charge, so what rests on that state is less sure than usual.", "HSE06 often makes so wide a gap too narrow, by a few tenths of an eV or, in the widest, by over 2 eV, so levels may lie further from one edge or both than is given, and one just inside the true gap may be missed."], "on DD-RSH-CAM": ["Our DFT code then relaxed the perfect cell and eight of the defect's structures in DD-RSH-CAM, on the same lattice. The perfect cell's atoms hardly moved. The valence-band top and the gap of 3.34 eV are DD-RSH-CAM's by our DFT code for the crystal's own cell, whose atoms were relaxed likewise, but on a k-mesh and with its symmetry kept. That hardly changed the gap. DD-RSH-CAM's share of exact exchange falls from 100% at short range to 15% at long range, which is the inverse of the crystal's electronic permittivity, and is half way between at 0.3 Å.", "At each structure's end our DFT code searched for a lower electronic state, with the net spin free. The atoms were held in that search, so it can miss a state that is lower only once they have moved. For the states that count it found none more than 0.03 eV lower.", "With r²SCAN, VASP also relaxed the states that are stable or nearly so in a larger supercell, of 184 atoms whose images lie 13.0 Å apart, and corrected them likewise. That changed their energies by −0.19 eV at +5, −0.18 eV at +4, −0.07 eV at +3, −0.06 eV at +2, +0.08 eV at +1, +0.01 eV at 0 and −0.16 eV at −1. DD-RSH-CAM wasn't run in that cell, and its energies at those charges are given the same changes. A still larger cell might move a level by up to as much again, either way. Any other charge takes the change of the nearest one that was repeated.", "As the Fermi level rises through the gap, the defect's charge goes from +5 to +4, then +3, then +2, then +1, then −1. (+5/+4) lies 0.15 eV above the valence-band top and 3.19 eV below the conduction-band bottom. (+4/+3) lies 0.65 eV above the valence-band top and 2.68 eV below the conduction-band bottom. (+3/+2) lies 1.34 eV above the valence-band top and 2.00 eV below the conduction-band bottom. (+2/+1) lies 2.06 eV above the valence-band top and 1.28 eV below the conduction-band bottom. (+1/−1) lies 2.67 eV above the valence-band top and 0.67 eV below the conduction-band bottom. It takes more than one electron at once, but there the charge 0 lies 0.09 eV higher, so near that a negative U isn't shown.", "Counting from the valence-band top, the study from r²SCAN's energies, in HSE06's gap of 3.1 eV, has (+5/+4) at 0.03 eV; (+4/+3) at 0.64 eV; (+3/+2) at 1.26 eV; (+2/+1) at 2.09 eV; (+1/−1) at 2.61 eV. That puts (+5/+4) 3.10 eV, (+4/+3) 2.49 eV, (+3/+2) 1.88 eV, (+2/+1) 1.05 eV and (+1/−1) 0.53 eV below HSE06's conduction-band bottom.", "At a charge of −1, it has 5 C at 2.41 to 2.84 Å and 5 Si at 2.53 to 2.77 Å, where C had 4 Si at 1.89 Å, and lies 0.9 Å off the site, and 2 Si atoms have moved 1.0 Å away from the defect's site. At a charge of +1, it has 5 Si at 2.34 to 2.82 Å and 4 C at 2.43 to 2.77 Å, where C had 4 Si at 1.89 Å, and lies 1.0 Å off the site, and one Si atom has moved 1.1 Å away from the defect's site. At a charge of +2, with one unpaired electron and 60% of the atoms' spin on one Er and two Si, it has 6 Si at 2.36 to 2.87 Å and 4 C at 2.44 to 2.71 Å, where C had 4 Si at 1.89 Å, and lies 1.0 Å off the site, and one Si atom has moved 1.2 Å away from the defect's site. At a charge of +3, it has 6 Si at 2.35 to 2.86 Å and 4 C at 2.42 to 2.70 Å, where C had 4 Si at 1.89 Å, and lies 1.0 Å off the site, and one Si atom has moved 1.2 Å away from the defect's site. At a charge of +4, with one unpaired electron and 44% of the atoms' spin on one Si and one Er, it has 4 C at 2.46 to 2.53 Å and 6 Si at 2.52 to 2.83 Å, where C had 4 Si at 1.89 Å, and lies 1.0 Å off the site, and 2 Si atoms have moved 0.9 to 1.1 Å away from the defect's site.", "The defect's own relaxation in DD-RSH-CAM gained 0.01 eV at +5, 0.02 eV at +4, 0.01 eV at +3, 0.01 eV at +2, 0.02 eV at +1, 0.02 eV at 0 and 0.03 eV at −1.", "The following capture's numbers are only for information, and aren't settled, since one of its two states isn't counted as stable. At a charge of −1 the defect can capture a hole from the valence-band top, which frees 2.58 eV. The atoms then move, by 0.8 amu^½ Å in mass-weighted distance, and give 0.28 eV to phonons, so the emission peaks at 2.30 eV. Of that relaxation, 0.08 eV is the correction for the cell's size, mostly for the ions' polarisation beyond it. The motion and its forces are only those within the cell. By the forces that set off that motion, the phonons' mean energy is 70 meV, and so the Huang–Rhys factor is 4.0. That makes the band 0.33 eV wide at half its height in the cold, and 0.35 eV at 300 K. The two states' parabolas cross 4.7 eV up, which is the classical barrier to capture without light. Any error in DD-RSH-CAM's gap passes into these energies. This capture is at the level (0/−1), 2.58 eV above the valence-band top and 0.76 eV below the conduction-band bottom. That isn't among the levels above, since the state at a charge of 0 misses being stable by 0.09 eV where it comes nearest. In that state, with one unpaired electron and 32% of the atoms' spin on two Si, it has 5 C at 2.42 to 2.86 Å and 5 Si at 2.49 to 2.76 Å, where C had 4 Si at 1.89 Å, and lies 0.9 Å off the site, and 2 Si atoms have moved 1.0 Å away from the defect's site.", "The 4f electrons of Er are held in the core, so any band edge, level or trapping that they would bring is left out. That near the valence-band top, and at so high a charge, (+5/+4) may not lie in the gap at all, given the error of the correction for the cell's size. At a charge of +5 the correction for the cell's size is 4.5 eV. It takes the charge as a point, and hasn't been tested here at so high a charge, so what rests on that state is less sure than usual."]}, "run_times": ["HSE06 single point, with a search for lower states, in our DFT code, 2 runs (96 atoms): 14 s each on one H200.", "HSE06 relaxation, with a search for lower states, in our DFT code, 9 runs (96 atoms): 9 to 28 s each on one H200.", "HSE06 band edges of the host in our DFT code, 2 runs (8 atoms): 6 to 12 s each on 16 vCPUs (AMD EPYC, Intel Xeon).", "HSE06 relaxation of the host's own cell in our DFT code (8 atoms): 11 s on 8 vCPUs (AMD EPYC).", "DD-RSH-CAM single point, with a search for lower states, in our DFT code, 2 runs (96 atoms): 16 s each on one H200.", "DD-RSH-CAM relaxation, with a search for lower states, in our DFT code, 9 runs (96 atoms): 19 to 35 s each on one H200.", "DD-RSH-CAM band edges of the host in our DFT code, 2 runs (8 atoms): 9 to 13 s each on 16 vCPUs (AMD EPYC).", "DD-RSH-CAM relaxation of the host's own cell in our DFT code (8 atoms): 19 s on 8 vCPUs (AMD EPYC).", "HSE06 relaxation, with a search for lower states, in our DFT code (96 atoms): 1,482 s on 8 vCPUs (Intel Xeon).", "DD-RSH-CAM relaxation, with a search for lower states, in our DFT code (96 atoms): 1,984 s on 8 vCPUs (Intel Xeon).", "HSE06 single point of a reference in our DFT code, 2 runs (2 to 4 atoms): 21 to 24 s each on 8 vCPUs (AMD EPYC).", "r²SCAN single point, with a search for lower states, in our DFT code, 7 runs (96 atoms): 34 to 155 s each on 8 vCPUs (AMD EPYC, Intel Xeon).", "r²SCAN single point of a reference in our DFT code, 2 runs (2 to 4 atoms): 4 to 5 s each on 8 vCPUs (AMD EPYC).", "G₀W₀ of the host in our DFT code (8 atoms): 16 s on 16 vCPUs (AMD EPYC).", "G₀W₀ of a doped supercell in our DFT code, 3 runs (96 atoms): 58 to 76 s each on 16 vCPUs (Intel Xeon)."]}